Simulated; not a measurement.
{"property": "capture of carriers at a defect's level", "host": "α-quartz SiO₂", "formula": "SiO2", "space_group": "P3_221", "defect": "N on a site of O next to Zr on a site of Si", "symbol": "N_O–Zr_Si", "level": "(+2/+1)", "series": ["Capture at the levels of N_O–Zr_Si in α-quartz SiO₂", "Capture at the (+2/+1) level of N_O in α-quartz SiO₂, alone and with a neighbouring defect", "Capture at the (+2/+1) level of Zr_Si in α-quartz SiO₂, alone and with a neighbouring defect"], "method": "Every value is calculated by DFT, and not measured, in our plane-wave PAW DFT code. Each is under its method's name: the screened hybrid HSE06; DD-r²SCAN, which is r²SCAN with a share of 1/ε∞ = 0.417 of unscreened exact exchange; the middle-range hybrid HISS; or plain r²SCAN, whose gap is too narrow. The cell has 144 sites, on r²SCAN's lattice, with one mean-value k-point and smooth cutoffs centred on 510 eV (HSE06 and HISS) and 540 eV (DD-r²SCAN and r²SCAN). Each charge's start came from a search of many sites, shapes and spins in r²SCAN and HSE06, on an earlier build. HSE06 relaxed those starts. To find two states that a downhill path joins, one charge's structure is then given the other charge and relaxed. Each method relaxed both states at those spins, and followed each along the line through the minima, with closed shells kept unpolarised. Lower electronic states were searched for at both minima's structures, and not at the other points. The points take a looser SCF tolerance than the default, which moved a test's energy by under 0.2 meV. Where the carrier leaves its orbital on the defect, the difference of the two curves is extended as a straight line. Levels have Kumagai and Oba's correction (Phys. Rev. B 89, 195205), and count from that method's own band edges. The ions beyond the cell are added, as a second vibration that a point charge displaces, to the relaxation energies, Huang–Rhys factors, light, barriers and cross-sections. Cross-sections follow Alkauskas, Yan and Van de Walle (Phys. Rev. B 90, 075202), on each method's anharmonic curves. All take HSE06's electron–phonon coupling with the bands within 26 meV of the edge, uncorrected for the cell's charge, and a point charge's Sommerfeld factor at HSE06's harmonic mean mass. That analysis is by our own code. There is no spin–orbit coupling, dispersion term, vibrational entropy or narrowing of the gap by vibrations.", "lab_check": {"result": "This kind missed most of the marks that were set before it was compared with measurements. Only its levels passed. The figures are HSE06's, mostly for Si, Ge and GaN, and no gate oxide or silicon nitride was checked.", "levels": "Passed in HSE06 and DD-r²SCAN, and missed in the other two. 55 of 57 were found, and missed by 0.13 eV on average (10% of the gap), and by up to 0.67. DD-r²SCAN's missed by 0.13, HISS's by 0.18 and r²SCAN's by 0.28. Differences within a host missed by 0.14 eV, which is 90% of their mean size, though those over 0.2 eV had the right sign in 93% of pairs. The only three in oxides (Ga₂O₃ and ZnO) were all about 0.4 eV too shallow (34 to 71% of their depth). HSE06's gaps of GaN and AlN are 8% too narrow, and the other hybrids' 5 to 16% too wide. Oxides' gaps may be further off.", "relaxation_energies": "Missed. 20 were too large by 0.17 eV on average (53% of the measured mean), as an offset and not a factor, and the other hybrids' were larger still. In GaN about 0.07 eV of that comes from how the measured ones are defined. Changes within a host were good to 28%, and those over 0.1 eV had the right sign in 96% of pairs. Ten phonon energies were 37% too low, largely as they leave out the ions beyond the cell.", "light": "Missed. All 16 energies were too low, by 0.45 eV on average (17%; DD-r²SCAN's missed by 12% and HISS's by 11%) and by up to 1.3 in ZnO, though changes over 0.2 eV within a host all had the right sign. Ten widths in GaN were within 11% on average, but their order was unreliable.", "cross_sections": "Missed badly. 30 of 44 got a value. The 16 that release under three times their relaxation energy were off by a median factor of 10, and by up to 10⁵. The other 14 were off by a median factor of about 6,000, and by up to 10¹⁰ or more, nearly all too low, as were all 7 at attractive centres.", "barriers": "Missed. The cross-sections' own had a value for only 11, which missed by 0.02 eV on average, or as much as their size. Of the 16 classical barriers on the curves, 8 were under 0.1 eV, and the rest were 0.12 to 2.3 eV. So a high barrier or a small cross-section here doesn't show that the real capture is slow."}, "known_error": "A random sample, of 69 levels of 25 defects, was repeated in HSE06 in a cell about twice as large, at one k-point. In gaps over 2 eV the levels moved by 0.3% of the gap on average, the relaxation energies by 1.5% of their mean and the barriers by 5% of theirs. In narrower gaps those were 1.3%, 7% and 27%, the last mostly in a few cases. Cross-sections typically moved under twofold, but at worst by over 10⁵ (in Ge). By the later, fuller set of those repeats, about one in nine distances between the minima, and one in seven Huang–Rhys factors, moved by 10% or more. Searching 26 crossings in all coordinates changed their barriers by about 20% of their mean, and lowered 5 by over 0.1 eV. In a small cell, VASP's HSE06 repeated 172 sums of the two relaxation energies to 0.3% of their mean in the wider gaps, and to 0.5% in the narrower. In one more it ended in another electronic state, and was 55% higher. A barrier that rests on an extended curve is rough. Searching 61 defects again, with three times the random moves, found a lower state at 7 of their 183 stable charges (4%).", "definitions": "Q is the mass-weighted distance along the straight line from the higher charge's minimum (x = 0) to the lower's (x = 1). A charge's relaxation energy is its energy at the other's structure above its own minimum. Its phonon energy is from the cell's curvature along Q about that minimum, and its Huang–Rhys factor counts the phonons in its relaxation. A barrier on the curves is the least classical energy at which the two states meet, with the carrier at its band's edge. Tunnelling or a crossing off the line can make a real activation energy far lower, and a repulsive centre's field adds to it. Marcus's is (released − λ)²/4λ, for the mean relaxation energy λ, where the two are within twofold. A capture is inverted if it releases more than the final charge's relaxation energy. Light's energies are vertical ones, between the level and that band's edge. They're given where they lie in the gap and both charges keep the carrier on the defect, and don't show that it glows. A width is at half height, for a Gaussian. It takes one vibration along the line for all those in the cell, and so is narrower than they would give wherever soft and stiff ones both take part. A cross-section is for direct capture by many phonons alone, into one final structure, and is the coefficient over √(3kT/m), with the density-of-states mass. It leaves out capture through excited or hydrogen-like states, other vibrations, Auger capture and light, so a real one can be far larger. The carrier is taken to be in its band, though many oxides trap holes by themselves. A host's atom between the sites, with an empty site beside it, has sometimes just swung aside by about 1 Å, with its bonds whole. A small v is a vacancy.", "notes_with_values_in_HSE06_unless_they_name_another_method": ["Some of these results are doubtful; see the notes after them."], "band_gap_eV": {"HSE06": 7.82, "DD-r²SCAN": 10.58, "HISS": 8.97, "r²SCAN": 6.61}, "level_above_valence_band_eV": {"HSE06": 1.57, "DD-r²SCAN": 3.23, "HISS": 2.22, "r²SCAN": 0.73}, "distance_between_the_minima_u½Å": {"HSE06": 3.66, "DD-r²SCAN": 3.8, "HISS": 3.68, "r²SCAN": 3.99}, "longest_move_of_an_atom_Å": {"HSE06": 0.28, "DD-r²SCAN": 0.29, "HISS": 0.28, "r²SCAN": 0.25}, "part_of_each_relaxation_energy_from_ions_beyond_the_cell_eV": 0.33, "states": [{"charge": 2, "net_spin_μB": 1, "structure_in_HSE06": "One N lies 0.70 Å from a 2-fold site of O, with 1 O at 1.31 Å, 1 Si at 1.80 Å and 1 Zr at 2.17 Å. One Zr lies between the sites, with 6 O at 1.87 to 2.89 Å and 1 N at 2.17 Å. A 4-fold site of Si is empty, 1.50 Å from the N and 1.67 Å from the Zr. Those two atoms are 2.17 Å apart.", "relaxation_energy_eV": {"HSE06": 1.55, "DD-r²SCAN": 1.67, "HISS": 1.64, "r²SCAN": 1.41}, "phonon_energy_meV": {"HSE06": 27, "DD-r²SCAN": 27, "HISS": 27, "r²SCAN": 25}, "Huang_Rhys_factor": {"HSE06": 48.0, "DD-r²SCAN": 52.0, "HISS": 50.0, "r²SCAN": 46.0}}, {"charge": 1, "net_spin_μB": 0, "structure_in_HSE06": "One N lies 0.66 Å from a 2-fold site of O, with 1 O at 1.44 Å, 1 Si at 1.72 Å and 1 Zr at 2.04 Å. One Zr lies between the sites, with 6 O at 1.90 to 2.69 Å and 1 N at 2.04 Å. A 4-fold site of Si is empty, 1.63 Å from the N and 1.49 Å from the Zr. Those two atoms are 2.04 Å apart.", "relaxation_energy_eV": {"HSE06": 1.55, "DD-r²SCAN": 1.68, "HISS": 1.64, "r²SCAN": 1.48}, "phonon_energy_meV": {"HSE06": 29, "DD-r²SCAN": 29, "HISS": 30, "r²SCAN": 25}, "Huang_Rhys_factor": {"HSE06": 45.0, "DD-r²SCAN": 49.0, "HISS": 47.0, "r²SCAN": 49.0}}], "electron_capture": {"reaction": "N_O–Zr_Si(+2) + e⁻ → N_O–Zr_Si(+1)", "centre": "attractive", "energy_released_eV": {"HSE06": 6.26, "DD-r²SCAN": 7.35, "HISS": 6.76, "r²SCAN": 5.88}, "barrier_on_the_curves_eV": {"HSE06": "over 2.5", "DD-r²SCAN": "over 2.5", "HISS": "over 2.5", "r²SCAN": "over 2.5"}, "Marcus's_barrier_eV": {"HSE06": "over 2.5", "DD-r²SCAN": "over 2.5", "HISS": "over 2.5", "r²SCAN": "over 2.5"}, "emitted_light_eV": {"HSE06": 4.7, "DD-r²SCAN": 5.67, "HISS": 5.11, "r²SCAN": 4.4}, "its_width_at_0_K_eV": {"HSE06": 0.63, "DD-r²SCAN": 0.65, "HISS": 0.65, "r²SCAN": 0.61}, "absorbed_light_that_frees_the_carrier_eV": {"HSE06": 7.81, "DD-r²SCAN": 9.02, "HISS": 8.4}, "doubts_on_the_cross_section": "In HSE06 the capture releases over three times its relaxation energy, where one vibration gives far too little, and other routes usually take over. An attractive centre often captures much faster through its hydrogen-like states.", "direct_multiphonon_cross_section_at_300_K_cm²": {"HSE06": "under 1e-24", "DD-r²SCAN": "under 1e-24", "HISS": "under 1e-24", "r²SCAN": "under 1e-24"}, "in_HSE06": {"coupling_eV_per_u½Å": 0.057, "coupling_taken_at": "N_O–Zr_Si(+1)", "Sommerfeld_factor_at_300_K": 51.0}}, "hole_capture": {"reaction": "N_O–Zr_Si(+1) + h⁺ → N_O–Zr_Si(+2)", "centre": "repulsive", "energy_released_eV": {"HSE06": 1.57, "DD-r²SCAN": 3.23, "HISS": 2.22, "r²SCAN": 0.73}, "barrier_on_the_curves_eV": {"HSE06": 0.0, "HISS": 0.05}, "Marcus's_barrier_eV": {"HSE06": 0.0, "DD-r²SCAN": 0.36, "HISS": 0.05, "r²SCAN": 0.09}, "emitted_light_eV": {"DD-r²SCAN": 1.56, "HISS": 0.57}, "its_width_at_0_K_eV": {"DD-r²SCAN": 0.66}, "absorbed_light_that_frees_the_carrier_eV": {"HSE06": 3.12, "DD-r²SCAN": 4.91, "HISS": 3.86, "r²SCAN": 2.21}, "no_cross_section": "No usable electron–phonon coupling was obtained."}, "agreement_between_methods": {"the_level_lies": {"in the gap's lower half": "HSE06, DD-r²SCAN, HISS and r²SCAN"}, "the_lower_barrier_on_the_curves_is": {"the hole's": "HSE06, DD-r²SCAN, HISS and r²SCAN"}, "the_electron's_capture_is": {"inverted": "HSE06, DD-r²SCAN, HISS and r²SCAN"}, "the_hole's_capture_is": {"inverted": "HSE06, DD-r²SCAN and HISS", "not inverted": "r²SCAN"}, "range_of_λ_among_the_hybrids_as_percent_of_its_mean": 8}, "atoms_in_HSE06": {"orbital_that_takes_the_carrier": "By Löwdin's projections at x = 0.5 and one k-point, which can make like atoms differ, it has 51% on N1 (mostly p), 26% on O1 (mostly p) and 8% on Zr1 (mostly d), and 0% on the half of the atoms that is furthest from the defect.", "bonds_and_near_distances_that_change_most_Å_from_+2_to_+1": ["O1–Zr1 2.888 → 2.688", "N1–Zr1 2.170 → 2.041", "O1–N1 1.311 → 1.439", "O4–Zr1 2.240 → 2.333", "O5–Zr1 2.358 → 2.449", "Si1–N1 1.798 → 1.715"], "columns": "atom | place at x = 0, in Å from the defect's middle | move to x = 1, in Å | moments at x = 0 and 1, in μB | Bader charges likewise", "nearest_atoms": ["N1 | -1.03 0.41 0.13 | -0.01 0.17 0.01 | 0.53 0.00 | -0.72 -1.17", "Zr1 | 1.04 0.26 -0.52 | -0.16 -0.06 0.08 | 0.03 0.00 | 2.67 2.64", "O1 | -1.27 -0.52 1.03 | -0.07 -0.15 -0.22 | 0.29 0.00 | -0.82 -1.02", "Si1 | -1.82 1.29 -1.21 | 0.04 0.00 -0.01 | 0.04 0.00 | 3.29 3.29", "O2 | 0.52 -1.45 -1.20 | -0.07 -0.06 -0.02 | 0.02 0.00 | -1.43 -1.46", "O3 | 1.74 -0.33 1.12 | -0.03 -0.05 0.04 | 0.00 0.00 | -1.42 -1.46", "O4 | 2.68 0.08 -2.03 | -0.09 0.01 0.01 | 0.00 0.00 | -1.64 -1.66", "O5 | 2.50 2.11 -0.68 | -0.08 -0.01 0.06 | 0.00 0.00 | -1.65 -1.66", "O6 | 1.34 2.97 1.42 | 0.06 0.13 0.11 | 0.00 0.00 | -1.68 -1.68"]}, "curves_in_HSE06": {"columns": "x | Q in u½Å | the cell's energy in eV above its own minimum, of N_O–Zr_Si(+2) | of N_O–Zr_Si(+1). Brackets mark a point that the curve leaves out, as one charge's electrons are changing their state there or before it, and a dash one that wasn't obtained.", "points": ["-1.54 | -5.66 | 2.629 | 6.462", "-1.14 | -4.17 | 1.407 | 4.751", "-0.73 | -2.69 | 0.590 | 3.300", "-0.34 | -1.25 | 0.131 | 2.095", "0.00 | 0.00 | 0.000 | 1.219", "0.25 | 0.92 | 0.074 | 0.705", "0.50 | 1.83 | 0.302 | 0.320", "0.75 | 2.75 | 0.687 | 0.081", "1.00 | 3.66 | 1.221 | 0.000", "1.33 | 4.87 | 2.111 | 0.142", "1.68 | 6.14 | (2.966) | 0.596", "2.04 | 7.48 | – | 1.391", "2.44 | 8.92 | – | 2.588"]}, "host_crystal": {"primitive_cell_Å": ["4.9192 0.0000 0.0000", "-2.4596 4.2602 0.0000", "0.0000 0.0000 5.4160"], "supercell_matrix": [[-2, 1, 0], [-2, -3, 0], [2, 1, 2]], "nearest_image_Å": 13, "means_over_directions_in_r²SCAN": {"optical_permittivity": 2.4, "static_permittivity": 4.5, "mean_longitudinal_optical_phonon_meV": 124}, "masses_of_one_band_and_valley_in_HSE06": {"electron": {"density_of_states": 0.49, "harmonic_mean": 0.49}, "hole": {"density_of_states": 4.2, "harmonic_mean": 3.0}}}, "notes_on_the_results": {"notes_with_values_in_HSE06_unless_they_name_another_method": ["In N_O–Zr_Si(+2), Zr has left its site.", "In N_O–Zr_Si(+1), Zr has left its site.", "A level that involves a strongly relaxed state can depend on the cell. "]}, "run_times": ["HSE06 relaxation and search for lower electronic states in our DFT code, 3 runs (144 atoms): 19 to 21 s each on one H100.", "HSE06 in our DFT code: both charges' relaxations, the points of both curves, and the searches for lower electronic states (144 atoms): 123 s on one H100.", "HSE06 relaxation of the perfect supercell, and band edges in the primitive cell, in our DFT code (144 atoms): 15 s on one H200.", "HSE06 electron–phonon couplings with the band edges in our DFT code (144 atoms): 120 s on one H100.", "DD-r²SCAN in our DFT code: both charges' relaxations, the points of both curves, and the searches for lower electronic states (144 atoms): 242 s on one H100.", "DD-r²SCAN relaxation of the perfect supercell, and band edges in the primitive cell, in our DFT code (144 atoms): 14 s on one H200.", "HISS in our DFT code: both charges' relaxations, the points of both curves, and the searches for lower electronic states (144 atoms): 204 s on one H100.", "HISS relaxation of the perfect supercell, and band edges in the primitive cell, in our DFT code (144 atoms): 24 s on one H200.", "r²SCAN in our DFT code: both charges' relaxations, the points of both curves, and the searches for lower electronic states (144 atoms): 589 s on 32 vCPUs (Intel Xeon 6975P-C).", "r²SCAN relaxation of the perfect supercell, and band edges in the primitive cell, in our DFT code (144 atoms): 10 s on 32 vCPUs (AMD EPYC)."]}